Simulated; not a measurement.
{"material": "Au(111) on MgAl₂O₄(001) (spinel structure)", "family": "metal films on oxides and halides", "design": {"metal": "Au(111)", "substrate": "MgAl2O4(001)"}, "interface": "Au(111) on MgAl₂O₄(001) (spinel structure)", "metal_structure": "fcc", "model": "A clean film on a clean face, at 0 K. It is strained to a common cell with at least six of its atoms to a layer, and never to a smaller one or a multiple of that, even where the two lattices match, so it usually meets the face at many different sites. The work of adhesion is the work to part them, or twice the metal's surface energy if that is less. The contact angle follows from it by the Young–Dupré equation.", "method": "r²SCAN+rVV10 with PAW at 450 eV, in the DFT code. The learned potential PET-MAD searched for the face's reconstruction and the film's placing, and DFT relaxed the lowest that it found, with the ceramic's lower half held and the film's outer layers rigid. There is no dipole correction. Each material's crystal and surface energy, and an insulator's band edges, were calculated once beforehand, and aren't among this design's timed runs.", "check_against_measurements": {"summary": "The work of adhesion was compared with published wetting, mostly read at second hand (Harding 1970, Ogino 1973, Li 1992, Gladkikh 2015, and others). Nearly all is of liquid drops, whose works were divided by 0.78, the median ratio of the liquids' measured tensions to the calculated surface energies. On 46 pairs, changes were 0.73 J/m² off, against 0.84 for predicting none, but changes of substrate alone were no better than predicting none, and Fe, Co and Ni on silica came out about 1 J/m² too low. So the least change is supported only for a change of metal. A single contact angle, fitted to all pairs, does better, at 0.60. Pairs that reacted in the laboratory were left out, though some are allowed here, such as Ti on MgO. The angle was not scored, and the height and the barrier are unchecked. Three pairs that were found later, on Y₂O₃ and BaTiO₃, were missed by 0.4 to 0.6 J/m², and leave those figures nearly as they are. Only 16 of the listed crystals were compared, so the rest are unchecked, as are films of Sb, Bi and compounds.", "properties": {"work of adhesion": {"bar": "missed, with an error in a change of 0.73 J/m² where at most 0.45 was allowed, and 73% of signs right where 80% were needed", "least_change_taken_as_resolved": "0.8 J/m²"}}, "failed": {"a work of adhesion's change between two substrates": "an error in a change of 0.68 J/m², against a bar of 0.45 and 0.60 for predicting no change"}}, "known_limit": "The work to part is the strained film's, while the metal's surface energy is the unstrained one. The contact angle, the cap on the work of adhesion and any interface energy therefore mix the two, and may be biased where the strain changes the film's area by over 5%, as it does in this cell. The size of that bias wasn't calculated.", "warnings": ["This face is polar, so half of its outermost plane was moved to the slab's other side. A real one may be compensated otherwise."], "work_of_adhesion_J_per_m2": 0.68, "work_to_part_J_per_m2": 0.68, "work_to_part_before_sides_relax_J_per_m2": 0.72, "work_to_part_by_PET_MAD_J_per_m2": 0.23, "given_back_as_sides_relax_J_per_m2": {"film": 0.01, "ceramic": 0.03}, "contact_angle_degrees": 116, "metal_surface_energy_J_per_m2": 1.22, "ceramic_surface_energy_mean_of_both_faces_J_per_m2": 1.57, "first_layer_above_highest_ceramic_atom_angstrom": 2.64, "first_layer_to_nearest_ceramic_atom": {"Au–Mg": {"least_angstrom": 3.02, "mean_angstrom": 3.67, "film_atoms": 17, "film_atoms_near_the_least": 5, "near_means_within_angstrom": 0.35}, "Au–O": {"least_angstrom": 2.6, "mean_angstrom": 3.01, "film_atoms": 17, "film_atoms_near_the_least": 7, "near_means_within_angstrom": 0.35}, "Au–Al": {"least_angstrom": 2.98, "mean_angstrom": 3.45, "film_atoms": 17, "film_atoms_near_the_least": 7, "near_means_within_angstrom": 0.35}}, "in_the_top_angstrom_of_a_cell_of_the_bare_face": "8 O, 3 Mg and 4 Al", "area_angstrom2": 130.2, "film_principal_strains": [0.0577, -0.0051], "angle_as_laid_between_film_shortest_in_plane_bond_and_face_shortest_repeat_degrees": 9.5, "k_mesh": [3, 2, 1], "electron_barrier_with_HSE06_edges_eV": 3.93, "ceramic_HSE06_gap_on_its_mesh_eV": 7.25, "barrier_range_over_the_middle_atoms_eV": 0.55, "barrier_definition": "The bulk's HSE06 conduction edge, lined up on the electrostatic potential at the slab's middle atoms, less the slab's r²SCAN+rVV10 Fermi level. The range is the span of those atoms' line-ups. That span is between single sites of a thin, relaxed slab, and isn't the mean's error. In 173 test designs the innermost atoms alone moved the mean by at most about 0.25 eV.", "bulk_HSE06_and_r2SCAN_edges_seconds_on_16_CPUs": 7, "structure_relaxed_by_PET_MAD": {"cell_angstrom": [[5.706, 5.706, 0.0], [-11.412, 11.412, 0.0], [0.0, 0.0, 27.233]], "elements": ["Mg", "Mg", "O", "O", "O", "O", "O", "O", "O", "O", "Al", "Al", "Al", "Al", "Al", "Al", "Al", "Al", "O", "O", "O", "O", "O", "O", "O", "O", "Mg", "Mg", "Mg", "Mg", "O", "O", "O", "O", "O", "O", "O", "O", "Al", "Al", "Al", "Al", "Al", "Al", "Al", "Al", "O", "O", "O", "O", "O", "O", "O", "O", "Mg", "Mg", "Mg", "Mg", "O", "O", "O", "O", "O", "O", "O", "O", "Al", "Al", "Al", "Al", "Al", "Al", "Al", "Al", "O", "O", "O", "O", "O", "O", "O", "O", "Mg", "Mg", "Mg", "Mg", "O", "O", "O", "O", "O", "O", "O", "O", "Al", "Al", "Al", "Al", "Al", "Al", "Al", "Al", "O", "O", "O", "O", "O", "O", "O", "O", "Mg", "Mg", "Au", "Au", "Au", "Au", "Au", "Au", "Au", "Au", "Au", "Au", "Au", "Au", "Au", "Au", "Au", "Au", "Au", "Au", "Au", "Au", "Au", "Au", "Au", "Au", "Au", "Au", "Au", "Au", "Au", "Au", "Au", "Au", "Au", "Au", "Au", "Au", "Au", "Au", "Au", "Au", "Au", "Au", "Au", "Au", "Au", "Au", "Au", "Au", "Au", "Au", "Au", "Au", "Au", "Au", "Au", "Au", "Au", "Au", "Au", "Au", "Au", "Au", "Au", "Au", "Au", "Au", "Au", "Au"], "positions_angstrom": [[-1.418, 1.421, 5.718], [-7.124, 7.127, 5.718], [-0.004, 11.315, 5.502], [-5.71, 17.021, 5.502], [0.004, 5.427, 5.536], [-5.702, 11.133, 5.536], [-0.007, 8.838, 5.535], [-5.713, 14.544, 5.535], [0.0, 2.95, 5.5], [-5.706, 8.656, 5.5], [-7.097, 15.674, 5.802], [-1.391, 9.968, 5.802], [-1.378, 4.291, 5.783], [-7.084, 9.997, 5.783], [1.39, 4.299, 5.802], [-4.316, 10.005, 5.802], [1.378, 9.973, 5.784], [-4.329, 15.679, 5.784], [2.936, 5.534, 5.738], [-2.77, 11.24, 5.738], [-2.94, 5.535, 5.719], [-8.646, 11.241, 5.719], [2.767, 3.025, 5.738], [-2.94, 8.731, 5.738], [-2.769, 3.024, 5.719], [-8.475, 8.73, 5.719], [-0.001, 7.133, 6.464], [-5.707, 12.839, 6.464], [1.419, 1.432, 5.716], [-4.287, 7.138, 5.716], [1.6, 4.295, 7.634], [-4.106, 10.001, 7.634], [-4.114, 4.265, 7.608], [-9.82, 9.971, 7.608], [4.105, 4.264, 7.634], [-1.601, 9.97, 7.634], [-1.593, 4.294, 7.608], [-7.299, 10.0, 7.608], [-8.536, 14.266, 7.757], [-2.83, 8.56, 7.757], [2.826, 8.565, 7.715], [-2.88, 14.271, 7.715], [-2.826, 5.7, 7.714], [-8.533, 11.407, 7.714], [2.828, 5.705, 7.757], [-2.878, 11.411, 7.757], [-1.541, 7.128, 7.762], [-7.247, 12.835, 7.762], [4.064, 7.136, 7.731], [-1.642, 12.842, 7.731], [-4.065, 7.128, 7.731], [-9.771, 12.834, 7.731], [1.539, 7.137, 7.762], [-4.167, 12.843, 7.762], [-0.0, 9.986, 8.686], [-5.706, 15.692, 8.686], [-0.0, 4.28, 8.686], [-5.706, 9.986, 8.686], [-2.849, 8.342, 9.645], [-8.556, 14.056, 9.649], [2.848, 8.446, 9.608], [-2.857, 14.153, 9.606], [-2.848, 5.817, 9.607], [-8.556, 11.53, 9.607], [2.848, 5.921, 9.65], [-2.858, 11.628, 9.644], [-9.984, 12.822, 9.618], [-4.281, 7.11, 9.616], [1.422, 7.153, 9.66], [-4.285, 12.864, 9.657], [-1.423, 7.108, 9.657], [-7.127, 12.822, 9.661], [-1.427, 1.449, 9.617], [-7.132, 7.152, 9.617], [-0.02, 2.686, 9.75], [-5.724, 8.384, 9.742], [0.018, 8.392, 9.77], [-5.686, 14.109, 9.783], [-0.021, 5.864, 9.781], [-5.725, 11.581, 9.768], [0.017, 0.174, 9.744], [-5.686, 5.874, 9.749], [2.857, 5.723, 11.715], [-2.845, 11.414, 11.694], [-2.855, 4.277, 10.884], [-8.558, 9.989, 10.879], [-1.264, 7.208, 11.638], [-6.965, 12.92, 11.638], [-1.259, 1.356, 11.62], [-6.967, 7.059, 11.618], [1.26, 1.506, 11.618], [-4.445, 7.204, 11.618], [1.257, 7.058, 11.642], [-4.443, 12.759, 11.636], [-0.027, 5.674, 11.62], [-5.719, 11.37, 11.6], [-5.681, 17.094, 11.582], [0.024, 11.386, 11.594], [0.01, 8.6, 11.601], [-5.676, 14.3, 11.626], [-0.026, 2.878, 11.591], [-5.728, 8.588, 11.584], [1.316, 4.28, 11.868], [-4.386, 9.981, 11.821], [1.16, 9.985, 11.846], [-4.54, 15.707, 11.841], [-1.322, 9.982, 11.831], [-7.025, 15.708, 11.864], [-1.168, 4.272, 11.857], [-6.867, 9.983, 11.825], [-2.864, 8.555, 11.692], [2.852, 2.851, 11.707], [-0.626, 11.735, 14.723], [3.718, 14.749, 14.727], [2.391, 12.079, 14.7], [-2.34, 14.052, 14.7], [2.042, 17.104, 14.737], [0.673, 14.391, 14.729], [-4.05, 16.362, 14.686], [-5.388, 13.694, 14.7], [-1.021, 16.735, 14.704], [-5.718, 18.731, 14.704], [-7.072, 16.031, 14.683], [-2.718, 19.046, 14.697], [-7.372, 21.112, 14.657], [-8.709, 18.412, 14.68], [-4.361, 21.423, 14.68], [-10.354, 20.786, 14.691], [-6.019, 23.797, 14.706], [0.782, 12.689, 17.061], [-0.555, 10.009, 17.046], [3.801, 13.032, 17.053], [-0.925, 15.033, 17.052], [-2.252, 12.35, 17.061], [2.11, 15.378, 17.055], [-2.63, 17.365, 17.042], [-3.954, 14.682, 17.041], [0.401, 17.709, 17.052], [-4.284, 19.734, 17.04], [-5.639, 17.031, 17.036], [-1.274, 20.059, 17.042], [-5.945, 22.082, 17.031], [-7.297, 19.406, 17.031], [-8.644, 16.711, 17.028], [-8.944, 21.757, 17.028], [-10.302, 19.075, 17.036], [2.191, 13.669, 19.366], [0.848, 10.984, 19.366], [-0.495, 8.298, 19.366], [0.512, 16.018, 19.366], [-0.83, 13.333, 19.366], [-2.173, 10.648, 19.366], [-1.166, 18.368, 19.366], [-2.508, 15.683, 19.366], [-3.851, 12.998, 19.366], [-2.844, 20.718, 19.366], [-4.187, 18.032, 19.366], [-5.529, 15.347, 19.366], [-4.522, 23.067, 19.366], [-5.865, 20.382, 19.366], [-7.208, 17.697, 19.366], [-7.543, 22.731, 19.366], [-8.886, 20.046, 19.366], [-0.718, 11.655, 21.733], [3.645, 14.676, 21.733], [2.302, 11.991, 21.733], [-2.397, 14.004, 21.733], [1.967, 17.025, 21.733], [0.624, 14.34, 21.733], [-4.075, 16.354, 21.733], [-5.417, 13.669, 21.733], [-1.054, 16.69, 21.733], [-5.753, 18.704, 21.733], [-7.096, 16.018, 21.733], [-2.732, 19.039, 21.733], [-7.431, 21.053, 21.733], [-8.774, 18.368, 21.733], [-4.41, 21.389, 21.733], [-10.452, 20.718, 21.733], [-6.089, 23.738, 21.733]]}, "structure_relaxed_by_DFT": {"cell_angstrom": [[5.706, 5.706, 0.0], [-11.412, 11.412, 0.0], [0.0, 0.0, 27.233]], "elements": ["Mg", "Mg", "O", "O", "O", "O", "O", "O", "O", "O", "Al", "Al", "Al", "Al", "Al", "Al", "Al", "Al", "O", "O", "O", "O", "O", "O", "O", "O", "Mg", "Mg", "Mg", "Mg", "O", "O", "O", "O", "O", "O", "O", "O", "Al", "Al", "Al", "Al", "Al", "Al", "Al", "Al", "O", "O", "O", "O", "O", "O", "O", "O", "Mg", "Mg", "Mg", "Mg", "O", "O", "O", "O", "O", "O", "O", "O", "Al", "Al", "Al", "Al", "Al", "Al", "Al", "Al", "O", "O", "O", "O", "O", "O", "O", "O", "Mg", "Mg", "Mg", "Mg", "O", "O", "O", "O", "O", "O", "O", "O", "Al", "Al", "Al", "Al", "Al", "Al", "Al", "Al", "O", "O", "O", "O", "O", "O", "O", "O", "Mg", "Mg", "Au", "Au", "Au", "Au", "Au", "Au", "Au", "Au", "Au", "Au", "Au", "Au", "Au", "Au", "Au", "Au", "Au", "Au", "Au", "Au", "Au", "Au", "Au", "Au", "Au", "Au", "Au", "Au", "Au", "Au", "Au", "Au", "Au", "Au", "Au", "Au", "Au", "Au", "Au", "Au", "Au", "Au", "Au", "Au", "Au", "Au", "Au", "Au", "Au", "Au", "Au", "Au", "Au", "Au", "Au", "Au", "Au", "Au", "Au", "Au", "Au", "Au", "Au", "Au", "Au", "Au", "Au", "Au"], "positions_angstrom": [[-1.418, 1.421, 5.718], [-7.124, 7.127, 5.718], [-0.004, 11.315, 5.502], [-5.71, 17.021, 5.502], [0.004, 5.427, 5.536], [-5.702, 11.133, 5.536], [-0.007, 8.838, 5.535], [-5.713, 14.544, 5.535], [0.0, 2.95, 5.5], [-5.706, 8.656, 5.5], [-7.097, 15.674, 5.802], [-1.391, 9.968, 5.802], [-1.378, 4.291, 5.783], [-7.084, 9.997, 5.783], [1.39, 4.299, 5.802], [-4.316, 10.005, 5.802], [1.378, 9.973, 5.784], [-4.329, 15.679, 5.784], [2.936, 5.534, 5.738], [-2.77, 11.24, 5.738], [-2.94, 5.535, 5.719], [-8.646, 11.241, 5.719], [2.767, 3.025, 5.738], [-2.94, 8.731, 5.738], [-2.769, 3.024, 5.719], [-8.475, 8.73, 5.719], [-0.001, 7.133, 6.464], [-5.707, 12.839, 6.464], [1.419, 1.432, 5.716], [-4.287, 7.138, 5.716], [1.6, 4.295, 7.634], [-4.106, 10.001, 7.634], [-4.114, 4.265, 7.608], [-9.82, 9.971, 7.608], [4.105, 4.264, 7.634], [-1.601, 9.97, 7.634], [-1.593, 4.294, 7.608], [-7.299, 10.0, 7.608], [-8.536, 14.266, 7.757], [-2.83, 8.56, 7.757], [2.826, 8.565, 7.715], [-2.88, 14.271, 7.715], [-2.826, 5.7, 7.714], [-8.533, 11.407, 7.714], [2.828, 5.705, 7.757], [-2.878, 11.411, 7.757], [-1.541, 7.128, 7.762], [-7.247, 12.835, 7.762], [4.064, 7.136, 7.731], [-1.642, 12.842, 7.731], [-4.065, 7.128, 7.731], [-9.771, 12.834, 7.731], [1.539, 7.137, 7.762], [-4.167, 12.843, 7.762], [0.0, 9.986, 8.686], [-5.706, 15.692, 8.686], [0.0, 4.28, 8.686], [-5.706, 9.986, 8.686], [-2.85, 8.337, 9.644], [-8.558, 14.058, 9.648], [2.846, 8.444, 9.608], [-2.858, 14.153, 9.605], [-2.849, 5.813, 9.607], [-8.558, 11.533, 9.605], [2.846, 5.919, 9.65], [-2.858, 11.629, 9.643], [-9.988, 12.822, 9.614], [-4.285, 7.108, 9.617], [1.417, 7.152, 9.659], [-4.285, 12.865, 9.656], [-1.425, 7.105, 9.654], [-7.126, 12.823, 9.66], [-1.428, 1.449, 9.614], [-7.132, 7.151, 9.616], [-0.023, 2.69, 9.756], [-5.726, 8.384, 9.746], [0.016, 8.391, 9.771], [-5.686, 14.115, 9.788], [-0.022, 5.858, 9.787], [-5.725, 11.583, 9.765], [0.014, 0.174, 9.746], [-5.686, 5.869, 9.755], [2.852, 5.728, 11.692], [-2.845, 11.412, 11.68], [-2.861, 4.277, 10.88], [-8.56, 9.991, 10.867], [-1.27, 7.2, 11.628], [-6.969, 12.918, 11.623], [-1.265, 1.357, 11.609], [-6.971, 7.06, 11.609], [1.257, 1.504, 11.609], [-4.445, 7.196, 11.608], [1.257, 7.06, 11.629], [-4.441, 12.762, 11.623], [-0.038, 5.684, 11.626], [-5.721, 11.372, 11.596], [-5.677, 17.104, 11.586], [0.022, 11.388, 11.601], [0.004, 8.592, 11.602], [-5.669, 14.291, 11.633], [-0.038, 2.867, 11.599], [-5.735, 8.584, 11.59], [1.31, 4.28, 11.882], [-4.391, 9.98, 11.812], [1.158, 9.977, 11.861], [-4.539, 15.714, 11.846], [-1.324, 9.974, 11.823], [-7.026, 15.712, 11.876], [-1.176, 4.268, 11.871], [-6.872, 9.988, 11.826], [-2.873, 8.551, 11.682], [2.851, 2.838, 11.691], [-0.596, 11.794, 14.546], [3.755, 14.82, 14.555], [2.434, 12.165, 14.515], [-2.359, 14.035, 14.543], [2.026, 17.114, 14.588], [0.697, 14.431, 14.54], [-4.061, 16.354, 14.487], [-5.418, 13.674, 14.542], [-1.039, 16.718, 14.517], [-5.684, 18.759, 14.531], [-7.064, 16.049, 14.482], [-2.706, 19.049, 14.567], [-7.33, 21.17, 14.465], [-8.673, 18.474, 14.536], [-4.333, 21.459, 14.476], [-10.308, 20.865, 14.482], [-5.966, 23.886, 14.53], [0.806, 12.695, 16.838], [-0.519, 10.028, 16.818], [3.828, 13.047, 16.827], [-0.924, 15.018, 16.822], [-2.245, 12.341, 16.845], [2.121, 15.373, 16.839], [-2.647, 17.334, 16.819], [-3.961, 14.672, 16.815], [0.378, 17.688, 16.838], [-4.279, 19.746, 16.822], [-5.641, 17.026, 16.802], [-1.271, 20.066, 16.828], [-5.922, 22.104, 16.79], [-7.267, 19.432, 16.813], [-8.637, 16.719, 16.797], [-8.913, 21.778, 16.785], [-10.274, 19.111, 16.816], [2.187, 13.643, 19.087], [0.845, 10.957, 19.087], [-0.498, 8.272, 19.087], [0.509, 15.992, 19.087], [-0.834, 13.307, 19.087], [-2.176, 10.622, 19.087], [-1.169, 18.342, 19.087], [-2.512, 15.656, 19.087], [-3.854, 12.971, 19.087], [-2.848, 20.691, 19.087], [-4.19, 18.006, 19.087], [-5.533, 15.321, 19.087], [-4.526, 23.041, 19.087], [-5.868, 20.356, 19.087], [-7.211, 17.67, 19.087], [-7.547, 22.705, 19.087], [-8.889, 20.02, 19.087], [-0.722, 11.629, 21.454], [3.642, 14.65, 21.454], [2.299, 11.964, 21.454], [-2.4, 13.978, 21.454], [1.964, 16.999, 21.454], [0.621, 14.314, 21.454], [-4.078, 16.328, 21.454], [-5.421, 13.643, 21.454], [-1.057, 16.664, 21.454], [-5.756, 18.677, 21.454], [-7.099, 15.992, 21.454], [-2.736, 19.013, 21.454], [-7.435, 21.027, 21.454], [-8.777, 18.342, 21.454], [-4.414, 21.363, 21.454], [-10.456, 20.691, 21.454], [-6.092, 23.712, 21.454]]}, "run_times": ["search of a film's placings with PET-MAD (180 atoms): 52 s on 16 vCPUs (Intel Xeon).", "r²SCAN+rVV10 relaxation of a slab, 5 runs (68 to 180 atoms): 70 to 766 s each on 16 vCPUs (AMD EPYC, Intel Xeon).", "r²SCAN+rVV10 levels of a slab (180 atoms): 137 s on 16 vCPUs (AMD EPYC)."]}